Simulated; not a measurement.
{"formula": "KAl3(SO4)2(OH)6", "space_group": "R-3m", "property": "the elastic constants, and the bulk, shear and Young's moduli", "method": {"name": "small strains, starting from the crystal as relaxed in vdW-DF2", "program": "VASP 6.6.1", "run_in": "vdW-DF2", "as_run": ["VASP strained the relaxed crystal, in vdW-DF2."], "by_quantity": ["bulk modulus: vdW-DF2, Hill's mean"], "in_general": "The cell is strained slightly along each independent direction, its atoms are relaxed, and the elastic constants are read from the stresses, in the ground state's own method and magnetic order. The moduli are Hill's means for a dense polycrystal at 0 K. They say how a perfect crystal gives at first, and nothing of when it yields or breaks. Our DFT code, VASP or ABINIT gives the forces and stresses, and our own scripts fit the constants to them. Outside our DFT code they also relax the atoms, and they correct VASP's stress for its cutoff."}, "notes": ["VASP strained the relaxed crystal, in vdW-DF2."], "structure": {"cell": {"a": 7.112, "c": 17.674}, "sites": [["K", "3a", 0, 0, 0], ["Al", "9d", 0.5, 0, 0.5], ["H", "18h", 0.1381, 0.8619, 0.5537], ["S", "6c", 0, 0, 0.3034], ["O", "6c", 0, 0, 0.3871], ["O", "18h", 0.1155, 0.8845, 0.7261], ["O", "18h", 0.1261, 0.8739, 0.1401]], "relaxed_in": "vdW-DF2", "starting_structure": "a measured one from the Crystallography Open Database"}, "values": {"bulk_modulus_in_GPa": 61, "shear_modulus_in_GPa": 48, "Young's_modulus_in_GPa": 114}, "notes_on_the_results": {"notes": ["Elastic constants in GPa (atoms relaxed under strains of about 1%, x along a and y in the plane of a and b): C₁₁ = 170, C₁₂ = 44.6, C₁₃ = 26.5, C₃₃ = 69.2, C₄₄ = 41.8, C₁₄ = 4.2.", "A polycrystal, by Hill's mean: bulk modulus 60.9 GPa, shear modulus 47.7 GPa, Young's modulus 114 GPa, Poisson's ratio 0.19."]}, "run_times": {"this_calculation": ["The learned potential PET-OMat, finite-difference Hessian to precondition DFT's relaxation, 5 runs (26 atoms): 12 to 13 s each on 4 vCPUs (AMD EPYC), summing to 64 s.", "VASP, vdW-DF2 relaxation in a fixed cell for the elastic constants, 5 runs (26 atoms, 4×4×4 k-mesh): from 2.0 min (2 steps) to 5.0 min (4 steps) on 32 vCPUs, summing to 19 min.", "Together these used 10 vCPU-hours."]}}